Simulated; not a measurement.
{"formula": "CaAu12", "space_group": "I4/mmm", "property": "electric field gradients and quadrupole couplings", "method": {"name": "r²SCAN", "program": "dft", "known_error": "These runs use's own PAW data, which differ from the ground state's."}, "notes": ["The gradients are for atoms at rest. Vzz is the tensor's principal value of largest size. A coupling is the size of eQVzz/h, for the isotope's tabulated quadrupole moment Q (Stone, IAEA, INDC(NDS)-0833, 2021). A site's number counts its element's sites in the structure's order.", "Spin–orbit coupling is left out, which can move the gradients at and beside Au. In our tests it moved some heavy elements' by next to nothing, and Bi's in Bi₂Se₃ by over half."], "caution": "Some of these results are doubtful; see the notes after them.", "values": {"sites": {"Ca": {"Vzz_1e21_V_per_m2": 0.74, "asymmetry": 0.0, "isotope": "43Ca", "quadrupole_coupling_size_MHz": 0.731, "highest_NQR_line_MHz": 0.157}, "Au1": {"Vzz_1e21_V_per_m2": -16.5, "asymmetry": 0.9, "Vzz_axis": "at 40° to its shortest bond (to Au)", "isotope": "197Au", "quadrupole_coupling_size_MHz": 218, "highest_NQR_line_MHz": 123}, "Au2": {"Vzz_1e21_V_per_m2": -13.7, "asymmetry": 0.76, "Vzz_axis": "at right angles to c", "isotope": "197Au", "quadrupole_coupling_size_MHz": 181, "highest_NQR_line_MHz": 98.7}, "Au3": {"Vzz_1e21_V_per_m2": -22.7, "asymmetry": 0.01, "Vzz_axis": "at right angles to c", "isotope": "197Au", "quadrupole_coupling_size_MHz": 300, "highest_NQR_line_MHz": 150}}}, "structure": {"cell": {"a": 9.345, "c": 5.716}, "sites": [["Ca", "2a", 0, 0, 0], ["Au", "8f", 0.25, 0.25, 0.25], ["Au", "8i", 0.3449, 0, 0], ["Au", "8j", 0.2837, 0.5, 0]], "relaxed_in": "r²SCAN", "starting_structure": "a calculated one from the Alexandria database"}, "ground_state": {"method": "r²SCAN", "program": "dft", "energy_above_hull_meV_per_atom": 30, "magnetic_order": "none"}, "notes_on_the_results": {"notes": ["By Löwdin's projections in the DFT code, Au1's d orbitals hold 9.74 electrons, and dxy + dx²−y² − (dxz + dyz)/2 − dz² is +0.03, with z along the axis of Vzz; Au2's d orbitals hold 9.81 electrons, and dxy + dx²−y² − (dxz + dyz)/2 − dz² is +0.02, with z along the axis of Vzz; Au3's d orbitals hold 9.76 electrons, and dxy + dx²−y² − (dxz + dyz)/2 − dz² is +0.04, with z along the axis of Vzz. These counts move charge from anions to cations, so they compare only between sites with like neighbours, and to about 0.03 electron. A positive imbalance makes Vzz more positive, but uneven p orbitals, which aren't counted, often outweigh it.", "The gradient at Au1, Au2 and Au3 is less sure than the known error says. Those of linear gold(I) were 11 to 38% too small, and those of square-planar gold(III) up to 1.9 mm/s off, most of all where the measured one is near zero.", "At Ca, a coarser mesh of k-points may change the gradient by up to a quarter, or by 0.04 × 10²¹ V/m² where it is small.", "Where the asymmetry is near 1, Vzz's sign and axis say little."]}, "run_times": {"this_property": ["r²SCAN single point with electric field gradients (13 atoms, 768 k-points): 2.2 min on 4 vCPUs (Intel Xeon).", "r²SCAN single point with electric field gradients on a coarser k-mesh as a check (13 atoms, 360 k-points): 23 s on 4 vCPUs (Intel Xeon).", "r²SCAN single point (13 atoms, 360 k-points): 57 s on 4 vCPUs (Intel Xeon).", "Together these used 14 vCPU-minutes."]}}